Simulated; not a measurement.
{"material": "amorphous SiO₂/largely crystalline HfO₂ with an oxide layer of Ta, at 3.6×10¹⁴ cations/cm²", "family": "thinner and thicker dipole layers between amorphous silica and largely crystalline hafnia", "design": {"dopant": "Ta", "codopant": null, "share": 50, "cations": 4}, "added_cations_1e14_per_cm2": {"Ta": 3.63}, "method": "Learned potentials made this structure. NEP89 quenched the two films, and PET-MAD relaxed them, and then, with every mass set to 25 u, melted the middle of the stack at 5000 K, held it at 3200 K for 4.5 ps, cooled it to 1400 K in 9 ps and then to 100 K, and relaxed it. r²SCAN at 500 eV (PAW, Γ point, dipole correction) then relaxed it for up to 12 steps, towards 0.12 eV/Å. Atoms tagged 0 stayed where the potentials put them, and those tagged 2 moved as one body. The undoped stacks' and crystalline oxides' values were calculated beforehand in the DFT code, with the same PAW files. A threshold shift is the vacuum step of a blank, which is the same stack with a layer of HfO₂, less this stack's. The blank's layer has as many cations as this one. What HSE06 adds to the blank is taken from a blank with eight. No cell was tested for whether bonds still join the silica to the hafnia.", "check_against_measurements": "At this dose the method failed its check. With La, Al and Y, mean shifts from the blank were 0.165 V off, where predicting no shift gives 0.166, though the three came out in the measured order. From the stack with no layer, which wasn't the check's zero, they were 0.05 V off. The measured values were interpolated or scaled from other doses, and the other elements and quantities are unchecked at this one. Measured with Ta alone, in other stacks: about +0.1 V from a cap of unknown dose (Sato et al., VLSI Symposium 2008).", "limits": "There is no silicon channel, gate metal or fixed charge, and the layer was put at the interface by hand. The potentials have no explicit long-range electrostatics. PET-MAD's energies favour large dipoles more than r²SCAN's do, so it probably exaggerates differences between layers. The slab's free faces can set its gap. The melt's height is fixed by an assumed volume for each oxide, which the added thickness mostly repeats.", "note": "This is one small glass. Its step scatters from glass to glass by 0.6 to 1.2 V, depending on the layer, so only the mean of many is a prediction. A state's shares are as the DFT code divides it among the atoms, and another division would give other shares.", "zero_of_the_shifts": "The blank only adds HfO₂ to HfO₂, which should shift nothing, yet its vacuum step lies 0.21 ± 0.05 V from that of the stack with no layer, for an unknown cause. So the zero of these shifts is unsure by about that much, and those from the blank were mostly more negative than the measured ones.", "threshold_shift_of_all_cells_V": {"mean": -0.264, "standard_error": 0.068, "cells": 128, "mean_from_the_stack_with_no_layer": -0.051}, "r2SCAN": {"vacuum_step_hafnia_less_silica_eV": -1.212, "slab_gap_eV": 4.238, "highest_filled_state_shares": {"O": 0.95, "Si": 0.0, "Hf": 0.05, "Ta": 0.0}, "lowest_empty_state_shares": {"O": 0.4, "Si": 0.01, "Hf": 0.21, "Ta": 0.39}, "threshold_shift_V": 0.698, "largest_force_left_eV_per_angstrom": 0.116, "dopants": {"Ta": {"effective_coordination_number": 4.73, "oxygen_bond_angstrom": 1.913, "share_of_its_oxygens_on_Si": 0.29, "share_of_its_oxygens_on_Hf": 0.59}}, "Si_O_Si_bridges": 43, "oxygens_on_one_Si": 10, "O_O_bonds": 0}, "structure_from_the_learned_potentials": {"cell_angstrom": [10.5, 10.5, 28.0], "elements": "O O O Si O O Si O O Si Si Si O O Si Si O Si O Si O Si Si Si O O Si O Si O O O Si Si O O Si O O Si O O Si O O O O O O O O O O Si O Si Si O O Si O O O O O O O O Si O O O O Hf Hf O O O O O O O O Hf Hf O O Hf O O O Hf O O O O Hf Hf O O O O Hf O Hf O O O Hf O Hf Hf O O O O O Hf Hf Hf O O O Hf Hf O O Hf O Hf O O O Hf O Hf O O O O Hf O Hf O O O Ta O O Ta Ta O O Ta O O O O", "tags": "01101111001111000100001000001101110101111011110100001100111001111000101021211221222121121211111111222211122221221211122112212211122222112112221111111111111111", "positions_angstrom": [[9.99, 1.163, 5.308], [6.71, 1.034, 10.937], [4.316, 5.122, 12.972], [6.334, 0.602, 7.097], [10.208, 8.115, 9.228], [0.557, 6.057, 15.582], [9.97, 4.273, 10.49], [0.411, 9.013, 11.413], [8.33, 4.993, 7.8], [7.31, 4.896, 9.064], [10.365, 1.717, 9.196], [4.116, 8.863, 9.628], [8.48, 9.604, 10.472], [0.266, 2.878, 10.243], [10.016, 8.405, 7.688], [2.273, 7.023, 6.918], [2.165, 5.665, 6.019], [7.384, 6.723, 11.461], [5.89, 4.426, 8.384], [10.462, 2.546, 6.097], [2.137, 4.033, 8.089], [7.879, 7.685, 5.874], [6.838, 2.721, 16.863], [8.198, 4.75, 6.183], [9.816, 9.944, 7.187], [5.176, 10.099, 6.545], [4.969, 8.501, 6.767], [7.59, 0.715, 6.079], [5.166, 0.679, 11.293], [6.886, 6.148, 10.02], [8.616, 7.689, 7.312], [7.023, 1.059, 17.257], [2.858, 4.866, 12.276], [9.59, 8.454, 10.669], [2.608, 6.528, 8.442], [8.388, 4.158, 10.081], [9.007, 10.452, 5.862], [2.849, 5.014, 10.645], [4.668, 10.362, 9.96], [7.722, 0.383, 9.855], [2.187, 0.234, 11.797], [3.49, 7.952, 6.323], [5.494, 5.987, 13.665], [1.758, 5.806, 13.026], [8.806, 1.478, 9.461], [5.13, 10.049, 12.508], [8.546, 9.016, 5.11], [8.965, 7.115, 11.351], [6.987, 0.029, 8.462], [0.841, 7.789, 6.967], [8.214, 6.169, 5.34], [1.482, 3.083, 5.736], [4.274, 1.875, 11.817], [5.243, 8.492, 12.191], [6.249, 7.796, 6.029], [5.566, 3.624, 6.985], [2.01, 5.212, 9.245], [6.818, 5.817, 12.721], [0.756, 0.431, 9.552], [2.477, 4.132, 6.504], [10.492, 2.224, 7.679], [9.98, 4.555, 12.077], [4.3, 7.962, 10.988], [2.498, 9.089, 9.592], [8.837, 9.651, 17.095], [5.664, 2.043, 7.297], [4.088, 3.887, 6.356], [4.992, 8.235, 8.356], [1.492, 9.924, 10.582], [6.736, 4.058, 5.936], [0.427, 5.337, 9.674], [9.41, 3.754, 5.753], [3.627, 0.389, 20.876], [1.767, 8.944, 16.46], [2.215, 5.646, 21.361], [5.783, 3.715, 17.647], [2.833, 7.196, 16.993], [8.835, 2.147, 22.84], [8.837, 9.143, 22.841], [4.877, 5.551, 18.9], [1.1, 0.396, 21.075], [6.351, 3.898, 21.076], [0.778, 9.147, 22.887], [6.407, 5.726, 17.533], [10.131, 0.396, 22.468], [3.946, 9.773, 17.108], [8.183, 6.879, 16.903], [2.216, 9.146, 21.361], [8.115, 3.724, 17.009], [8.836, 5.648, 22.843], [3.867, 1.227, 14.437], [9.314, 3.586, 18.657], [2.353, 5.788, 19.232], [8.296, 8.718, 14.652], [7.917, 9.015, 19.302], [2.373, 2.274, 19.292], [3.754, 7.26, 18.798], [4.864, 0.881, 16.016], [8.879, 7.39, 20.883], [3.586, 9.144, 22.834], [8.879, 0.392, 20.884], [0.777, 2.147, 22.888], [4.676, 8.131, 15.722], [5.442, 7.542, 17.558], [1.273, 5.499, 17.451], [6.352, 0.398, 21.075], [3.626, 3.893, 20.877], [1.098, 3.896, 21.073], [4.879, 7.396, 22.462], [7.604, 5.767, 19.156], [7.467, 9.147, 21.368], [2.214, 2.147, 21.36], [1.318, 1.379, 14.386], [6.025, 2.146, 22.889], [5.615, 6.045, 15.304], [6.73, 8.168, 11.72], [1.528, 0.421, 17.071], [4.878, 0.395, 22.461], [10.131, 3.896, 22.467], [0.255, 1.97, 16.011], [2.503, 9.038, 19.192], [1.1, 7.395, 21.074], [6.352, 7.398, 21.077], [3.859, 3.698, 18.611], [4.879, 3.896, 22.462], [6.026, 5.646, 22.89], [0.306, 8.818, 15.15], [8.404, 0.445, 18.76], [5.99, 9.751, 15.452], [7.466, 2.147, 21.367], [3.584, 2.144, 22.831], [3.586, 5.647, 22.832], [0.779, 5.645, 22.887], [10.131, 7.395, 22.466], [2.877, 4.32, 17.108], [9.046, 7.258, 18.756], [3.628, 7.392, 20.876], [7.728, 2.269, 19.332], [0.162, 7.671, 17.491], [8.876, 3.894, 20.884], [7.466, 5.647, 21.369], [6.025, 9.148, 22.888], [2.912, 0.47, 18.583], [9.177, 6.325, 14.094], [4.27, 1.752, 17.757], [6.162, 2.369, 15.446], [0.116, 5.111, 13.78], [5.007, 7.606, 13.557], [2.312, 3.39, 12.704], [9.578, 7.47, 15.574], [7.943, 10.242, 15.632], [0.38, 3.646, 17.285], [9.056, 1.172, 15.236], [2.653, 1.567, 13.066], [3.025, 8.784, 14.957], [9.849, 1.603, 18.076], [10.482, 3.562, 14.713], [10.146, 5.486, 18.813]]}, "structure_after_r2SCAN": {"cell_angstrom": [10.5, 10.5, 28.0], "elements": "O O O Si O O Si O O Si Si Si O O Si Si O Si O Si O Si Si Si O O Si O Si O O O Si Si O O Si O O Si O O Si O O O O O O O O O O Si O Si Si O O Si O O O O O O O O Si O O O O Hf Hf O O O O O O O O Hf Hf O O Hf O O O Hf O O O O Hf Hf O O O O Hf O Hf O O O Hf O Hf Hf O O O O O Hf Hf Hf O O O Hf Hf O O Hf O Hf O O O Hf O Hf O O O O Hf O Hf O O O Ta O O Ta Ta O O Ta O O O O", "tags": "01101111001111000100001000001101110101111011110100001100111001111000101021211221222121121211111111222211122221221211122112212211122222112112221111111111111111", "positions_angstrom": [[9.99, 1.163, 5.308], [6.74, 1.034, 10.921], [4.419, 5.122, 12.887], [6.334, 0.602, 7.097], [10.234, 8.133, 9.221], [0.743, 6.219, 15.415], [9.98, 4.285, 10.463], [0.472, 9.033, 11.398], [8.33, 4.993, 7.8], [7.31, 4.896, 9.064], [10.36, 1.729, 9.19], [4.104, 8.884, 9.588], [8.544, 9.659, 10.471], [0.27, 2.884, 10.235], [10.016, 8.405, 7.688], [2.273, 7.023, 6.918], [2.165, 5.665, 6.019], [7.42, 6.789, 11.374], [5.89, 4.426, 8.384], [10.462, 2.546, 6.097], [2.137, 4.033, 8.089], [7.879, 7.685, 5.874], [7.082, 2.82, 16.548], [8.198, 4.75, 6.183], [9.816, 9.944, 7.187], [5.176, 10.099, 6.545], [4.969, 8.501, 6.767], [7.59, 0.715, 6.079], [5.184, 0.702, 11.213], [6.917, 6.199, 9.947], [8.616, 7.689, 7.312], [7.221, 1.172, 16.988], [2.96, 4.911, 12.185], [9.641, 8.5, 10.662], [2.608, 6.528, 8.442], [8.39, 4.175, 10.085], [9.007, 10.452, 5.862], [2.936, 5.011, 10.563], [4.679, 10.376, 9.894], [7.748, 0.4, 9.833], [2.285, 0.271, 11.674], [3.49, 7.952, 6.323], [5.598, 5.991, 13.568], [1.895, 5.922, 12.882], [8.794, 1.521, 9.425], [5.111, 10.079, 12.434], [8.546, 9.016, 5.11], [8.994, 7.167, 11.314], [6.987, 0.029, 8.462], [0.841, 7.789, 6.967], [8.214, 6.169, 5.34], [1.482, 3.083, 5.736], [4.331, 1.95, 11.669], [5.24, 8.521, 12.109], [6.249, 7.796, 6.029], [5.566, 3.624, 6.985], [2.023, 5.213, 9.225], [6.909, 5.859, 12.622], [0.731, 0.432, 9.527], [2.477, 4.132, 6.504], [10.492, 2.224, 7.679], [10.027, 4.59, 12.034], [4.256, 7.988, 10.951], [2.496, 9.116, 9.502], [8.969, 9.74, 16.758], [5.664, 2.043, 7.297], [4.088, 3.887, 6.356], [4.992, 8.235, 8.356], [1.522, 9.943, 10.53], [6.736, 4.058, 5.936], [0.445, 5.344, 9.654], [9.41, 3.754, 5.753], [3.9, 0.465, 20.607], [1.942, 9.069, 16.25], [2.488, 5.722, 21.092], [6.022, 3.816, 17.319], [3.074, 7.323, 16.733], [9.109, 2.223, 22.571], [9.11, 9.219, 22.572], [5.12, 5.624, 18.633], [1.373, 0.472, 20.806], [6.624, 3.973, 20.807], [1.051, 9.223, 22.618], [6.623, 5.828, 17.269], [10.404, 0.471, 22.199], [4.203, 9.882, 16.899], [8.376, 6.995, 16.666], [2.489, 9.222, 21.092], [8.379, 3.788, 16.711], [9.11, 5.723, 22.574], [3.963, 1.45, 14.312], [9.518, 3.706, 18.41], [2.61, 5.854, 18.96], [8.517, 8.858, 14.324], [8.17, 9.097, 19.032], [2.634, 2.368, 19.03], [3.998, 7.341, 18.547], [5.074, 0.994, 15.777], [9.152, 7.466, 20.614], [3.859, 9.22, 22.565], [9.152, 0.467, 20.616], [1.05, 2.223, 22.62], [4.82, 8.252, 15.55], [5.678, 7.662, 17.356], [1.517, 5.559, 17.204], [6.625, 0.474, 20.806], [3.899, 3.969, 20.608], [1.371, 3.972, 20.804], [5.152, 7.472, 22.193], [7.871, 5.792, 18.89], [7.74, 9.223, 21.099], [2.487, 2.223, 21.091], [1.4, 1.374, 14.2], [6.298, 2.222, 22.62], [5.786, 6.052, 15.184], [6.719, 8.222, 11.593], [1.761, 0.528, 16.866], [5.152, 0.471, 22.192], [10.404, 3.971, 22.198], [0.426, 2.045, 15.841], [2.758, 9.116, 18.934], [1.374, 7.471, 20.806], [6.625, 7.473, 20.808], [4.109, 3.785, 18.327], [5.152, 3.972, 22.193], [6.299, 5.722, 22.621], [0.517, 8.956, 14.918], [8.59, 0.528, 18.465], [6.168, 9.855, 15.179], [7.739, 2.223, 21.098], [3.857, 2.22, 22.562], [3.859, 5.723, 22.563], [1.052, 5.721, 22.618], [10.404, 7.471, 22.198], [3.124, 4.404, 16.82], [9.274, 7.339, 18.503], [3.901, 7.468, 20.607], [7.962, 2.358, 19.067], [0.345, 7.871, 17.273], [9.149, 3.97, 20.616], [7.739, 5.723, 21.1], [6.299, 9.224, 22.62], [3.177, 0.557, 18.35], [9.333, 6.421, 13.956], [4.534, 1.846, 17.53], [6.412, 2.426, 15.135], [0.273, 5.208, 13.658], [5.079, 7.601, 13.459], [2.35, 3.467, 12.626], [9.75, 7.651, 15.36], [8.107, 10.38, 15.29], [0.638, 3.71, 17.135], [9.229, 1.321, 14.986], [2.736, 1.64, 12.926], [3.22, 8.99, 14.749], [10.041, 1.665, 17.805], [10.731, 3.673, 14.616], [10.393, 5.597, 18.545]]}, "run_times": ["melt and quench of 2 cells with the learned potential PET-MAD, 64 runs (158 atoms): 1,997 to 5,531 s each on 4 vCPUs (AMD EPYC, Intel Xeon).", "r²SCAN relaxation, 128 runs (158 atoms): 118 to 1,079 s each on 16 vCPUs (AMD EPYC, Intel Xeon).", "HSE06 single point, 4 runs (158 atoms): 459 to 984 s each on 16 vCPUs (AMD EPYC, Intel Xeon)."]}